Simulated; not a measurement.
{"formula": "ScMgZnGa", "space_group": "F-43m", "property": "optical response and colour of a metal", "method": {"name": "r²SCAN", "program": "dft", "known_error": "In our tests on 21 metals, its reflectance near 633 nm missed the measured one by 4 percentage points in the median, but by 19 to 28 in copper, TiN and AuAl₂, and in an earlier test by 38 in VN."}, "notes": ["The spectrum is that of independent particles, without local fields or spin–orbit coupling. The free electrons' damping isn't calculated, but taken as 0.1 eV. The transitions between bands are smeared by 0.1 eV, and their lifetimes, which would smooth peaks and dips, are left out.", "A reflectance is a flat surface's at normal incidence, and the colour is that of its mirror reflection in daylight. They and ε are means over polarisations. The film is free-standing and has that mean ε, and the sunlight is AM1.5G. The sphere is far smaller than the wavelength, and a value for a range is a mean over photon energy. The dip is the lowest clear local minimum from 390 to 750 nm, and its place is only rough.", "The lowest plasmon is taken as the first energy at which ε₁ rises through zero with an ε₂ under 2, or under 5 if that zero is sharp. The strongest peak of energy loss can lie far higher. Over 8 eV ε₁ often grazes zero, so the plasmon can be many eV wide, and another zero could have counted. Its energy hasn't been tested against measurement."], "values": {"unscreened_plasma_energy_of_free_electrons_eV": 4.39, "lowest_plasmon_eV": 13.35, "interband_onset_eV": null, "reflectance_percent": {"450 nm": 57, "550 nm": 52, "633 nm": 48, "650 nm": 49}, "permittivity_at_633_nm": {"ε1": 3.2, "ε2": 17}, "dip_in_reflectance": {"wavelength_nm": 610, "reflectance_percent": 47}, "interband_ε2": {"0.5 eV": 110, "0.75 eV": 87, "1 eV": 42, "1.25 eV": 17, "1.5 eV": 14, "2 eV": 17, "3 eV": 22, "5 eV": 5.8}, "colour_CIELAB": {"L*": 77, "a*": -3, "b*": -6, "C*": 6}, "sunlight_absorbed_by_an_opaque_piece_percent": 38, "daylight_through_a_10_nm_film_percent": 21, "absorption_of_a_small_sphere_in_water_um2_per_um3": {"400 to 700 nm": 12, "700 to 1350 nm": 6.5}, "mean_interband_ε2_from_800_to_2500_nm": 51}, "structure": {"cell": {"a": 6.583}, "sites": [["Sc", "4a", 0, 0, 0], ["Mg", "4b", 0.5, 0.5, 0.5], ["Zn", "4c", 0.25, 0.25, 0.25], ["Ga", "4d", 0.75, 0.75, 0.75]], "relaxed_in": "r²SCAN", "starting_structure": "a calculated one from the Open Quantum Materials Database"}, "ground_state": {"method": "r²SCAN", "program": "dft", "energy_above_hull_meV_per_atom": 82, "magnetic_order": "none"}, "notes_on_the_results": {"notes": ["The mean ε₁ first rises through zero at 0.40 eV, but with an ε₂ of 95 that is too damped to count as a plasmon. The lowest zero that is sharp, or has little loss, is the plasmon at 13.35 eV.", "Up to 8 eV, the mean ε₂ of the transitions between bands has local peaks of 110 at 0.6 eV and 25 at 2.4 eV. It is already over 1 at 0.3 eV, the lowest energy that is looked at, so no onset is given. A clear window, in which it stays under 1 just above the plasmon, is looked for only where the plasmon lies under 5 eV.", "Between 0.5 and 5 eV, a small sphere of it in water absorbs with its most prominent peak at 1.55 eV, where its cross-section for each volume is 11 μm² per μm³ and ε is −3.2 + 15i. By 5 eV that cross-section has risen further, to 82. The sphere's plasmon needs ε₁ near −3.5 and a small ε₂."]}, "run_times": {"this_property": ["r²SCAN single point with independent-particle optics (4 atoms, 1,024 k-points, 51 bands, k·p interpolation between the k-points): 22 s on 4 vCPUs (AMD EPYC)."]}}